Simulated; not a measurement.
{"material": "amorphous Si₅₂B₃₆P₁₂ oxide", "family": "silicate glasses and oxynitrides", "design": {"base": "Si", "second": "P", "second_percent": 12, "third": "B", "third_percent": 36, "fourth": null, "fourth_percent": 0, "nitrogen": 0}, "nominal_atomic_percent": {"B": 12.5, "O": 65.28, "P": 4.17, "Si": 18.06}, "method": "One cell of this glass, which learned potentials quenched from the melt and DFT then relaxed. One cell's values scatter about the glass's. Springs kept the hot anions from pairing. So fast a quench leaves more disorder than a real glass has, and the composition may really crystallise or unmix. VASP then calculated the cells in r²SCAN+rVV10 at one k-point, without spin. A cell counts as relaxed if no force is over 0.15 eV/Å. A learned potential proposes how the ions follow a strain or a field, and directions in which it slides are pinned. That can leave one cell's modulus a fifth too high. The moduli are Voigt's averages, an upper bound. Neighbours are counted within 1.32 times the cation's usual distance to its three nearest anions, and their means are over the cations. The mean bond length averages each kind of bond's median. The formation energy is from the elements' crystals and molecules, whose runs had their own cutoff and k-meshes, with no correction. The electrons' responses are plain r²SCAN's. The spectrum is of independent electrons on a finer mesh, with the empty bands raised by HSE06's shift. Tauc's line is fitted where α is 30,000 to 200,000 per cm, and no gap is given where it ends well below the cells' lowest transitions. The index is at 633 nm, from ε∞ in a finite field, with that spectrum's dispersion.", "check_against_measurements": {"summary": "Against measurements on dense films and bulk glasses of oxides and oxynitrides, this method's mean error, and its root-mean-square error in a change, were: density 1% low and 5% (45 cases); Young's modulus 18% low and 21% (29 cases); index 1% high and 3% (34 cases); dielectric constant κ 3% low and 37% (76 cases); Tauc gap 13% low and 23% (31 cases, and 1 with no value). Over amorphous materials of all sorts, they were 1% high and 2% for 50 bond lengths, and 1% high and 13% for 53 coordination numbers. No formation energy or thermal conductivity was compared.", "properties": {"density": {"bar": "met", "least_change_taken_as_resolved": "12%"}, "Young's modulus": {"bar": "missed, with an error in a change of 21% (23% among films), against a bar of 11% and 64% for predicting no change", "least_change_taken_as_resolved": "26%"}, "refractive index": {"bar": "missed, with an error in a change of 4.1% among films, against a bar of 3.5% and 19% for predicting no change", "least_change_taken_as_resolved": "7%"}, "dielectric constant κ": {"bar": "missed, with an error in a change of 37% (45% among films), against a bar of 15% and 90% for predicting no change", "least_change_taken_as_resolved": "57%"}, "Tauc gap": {"bar": "missed, with an error in a change of 23%, against a bar of 9% and 39% for predicting no change", "least_change_taken_as_resolved": "26%"}, "mean bond length": {"bar": "missed, with an error in a change of 2.7% among films, against a bar of 2% and 22% for predicting no change", "least_change_taken_as_resolved": "4%"}, "mean coordination number": {"bar": "missed, with an error in a change of 13% (15% among films), against a bar of 10% and 69% for predicting no change", "least_change_taken_as_resolved": "17%"}}}, "atoms_in_the_cell": {"B": 12, "O": 64, "P": 4, "Si": 18}, "density_g_per_cm3": 2.178, "youngs_modulus_gpa": 40.479, "mean_coordination": 3.706, "mean_bond_length_angstrom": 1.539, "formation_energy_ev_per_atom": -2.719, "static_dielectric_constant": 3.787, "refractive_index": 1.477, "tauc_gap_ev": 7.852, "bulk_modulus_gpa": 21.747, "shear_modulus_gpa": 17.011, "electronic_dielectric_constant": 2.158, "hse06_gap_between_levels_at_gamma_ev": 6.403, "failures": [], "structure_from_the_learned_potential": {"cubic_cell_side_angstrom": 11.123, "positions_angstrom": {"B": [[6.342, 3.309, 8.207], [1.205, 8.879, 2.829], [2.986, 6.421, 6.546], [4.711, 0.018, 9.366], [4.531, 0.117, 2.567], [10.02, 10.118, 4.51], [10.409, 0.731, 8.85], [7.619, 8.569, 0.558], [0.539, 0.71, 5.656], [3.733, 8.832, 6.143], [10.555, 4.671, 9.705], [9.954, 0.272, 2.39]], "O": [[3.941, 8.529, 10.803], [7.767, 6.657, 9.409], [0.882, 8.064, 3.854], [5.65, 0.073, 8.357], [0.674, 4.237, 10.277], [0.707, 3.595, 4.077], [3.868, 0.148, 3.829], [5.392, 3.028, 5.214], [7.129, 7.439, 5.001], [1.82, 2.02, 10.296], [3.708, 7.604, 6.651], [7.853, 2.163, 4.779], [4.535, 9.79, 6.609], [5.146, 10.766, 10.609], [8.434, 7.874, 7.194], [3.097, 6.35, 0.692], [6.248, 8.644, 8.437], [10.695, 5.92, 4.605], [5.279, 5.269, 9.959], [1.896, 0.402, 5.244], [2.926, 9.208, 5.053], [9.312, 3.941, 3.553], [9.975, 1.809, 8.195], [3.387, 0.294, 9.083], [0.373, 1.836, 6.266], [9.479, 0.078, 9.609], [2.232, 3.355, 2.043], [3.09, 3.974, 4.378], [1.772, 10.144, 3.123], [7.393, 4.701, 5.472], [8.142, 9.794, 0.268], [1.751, 5.654, 3.175], [5.169, 1.231, 2.206], [1.256, 3.13, 8.086], [1.78, 10.5, 10.97], [3.462, 6.596, 9.248], [10.135, 10.261, 3.137], [1.084, 8.561, 1.552], [0.625, 0.282, 8.801], [7.414, 2.564, 2.216], [1.694, 7.873, 10.258], [4.479, 10.066, 1.888], [7.449, 4.997, 0.301], [3.076, 4.005, 9.54], [9.188, 9.126, 4.917], [10.722, 10.853, 5.406], [10.621, 9.158, 10.718], [5.213, 3.907, 2.814], [9.877, 5.539, 10.527], [7.054, 2.665, 7.216], [1.894, 6.418, 5.713], [5.104, 5.672, 4.821], [3.364, 5.349, 7.249], [10.172, 3.833, 6.128], [7.07, 9.886, 6.273], [5.577, 3.093, 0.41], [10.086, 0.225, 1.039], [5.127, 3.864, 7.95], [8.406, 7.452, 0.636], [10.198, 4.249, 8.498], [6.272, 8.53, 0.754], [6.301, 6.334, 7.2], [6.986, 3.365, 9.404], [9.662, 1.429, 3.024]], "P": [[1.964, 4.084, 3.272], [1.713, 3.375, 9.529], [3.101, 7.179, 10.618], [2.62, 10.544, 4.343]], "Si": [[8.406, 6.138, 10.799], [8.542, 2.535, 3.358], [10.799, 2.998, 7.406], [4.694, 4.164, 4.314], [9.584, 10.363, 10.969], [4.994, 9.474, 0.446], [7.191, 7.344, 8.116], [5.82, 2.701, 1.935], [10.452, 4.314, 4.634], [4.155, 5.047, 8.731], [7.983, 8.596, 5.81], [6.29, 4.208, 10.599], [6.939, 3.127, 5.7], [5.93, 9.898, 7.437], [1.917, 0.458, 9.764], [1.043, 6.542, 4.362], [6.492, 6.048, 5.6], [1.037, 9.051, 0.017]]}}, "structure_relaxed_by_dft": {"cubic_cell_side_angstrom": 11.078, "positions_angstrom": {"B": [[6.355, 3.25, 8.172], [1.169, 8.876, 2.838], [2.995, 6.379, 6.508], [4.689, 0.03, 9.332], [4.483, 0.126, 2.549], [9.975, 10.073, 4.469], [10.348, 0.719, 8.787], [7.572, 8.531, 0.595], [0.526, 0.724, 5.644], [3.752, 8.793, 6.103], [10.536, 4.692, 9.69], [9.926, 0.272, 2.333]], "O": [[3.924, 8.47, 10.739], [7.75, 6.673, 9.43], [0.858, 8.071, 3.874], [5.643, 0.102, 8.334], [0.709, 4.253, 10.247], [0.686, 3.618, 4.061], [3.832, 0.19, 3.813], [5.364, 2.986, 5.183], [7.096, 7.4, 5.01], [1.782, 2.005, 10.255], [3.735, 7.556, 6.59], [7.83, 2.128, 4.728], [4.538, 9.758, 6.587], [5.104, 10.718, 10.576], [8.417, 7.837, 7.188], [3.117, 6.3, 0.697], [6.232, 8.625, 8.412], [10.617, 5.932, 4.589], [5.302, 5.262, 9.887], [1.899, 0.388, 5.286], [2.952, 9.181, 5.009], [9.249, 3.943, 3.522], [9.928, 1.832, 8.185], [3.365, 0.297, 9.04], [0.35, 1.853, 6.247], [9.412, 0.03, 9.509], [2.174, 3.385, 2.006], [3.066, 3.954, 4.332], [1.733, 10.145, 3.134], [7.362, 4.657, 5.463], [8.084, 9.749, 0.249], [1.732, 5.665, 3.167], [5.135, 1.221, 2.164], [1.257, 3.139, 8.058], [1.748, 10.435, 10.908], [3.436, 6.533, 9.209], [10.062, 10.212, 3.092], [1.043, 8.544, 1.565], [0.612, 0.27, 8.734], [7.387, 2.522, 2.167], [1.681, 7.796, 10.24], [4.405, 10.02, 1.888], [7.441, 4.967, 0.325], [3.095, 3.952, 9.51], [9.177, 9.063, 4.902], [10.673, 10.835, 5.342], [10.552, 9.074, 10.64], [5.205, 3.889, 2.787], [9.871, 5.55, 10.528], [7.051, 2.595, 7.177], [1.874, 6.389, 5.709], [5.08, 5.631, 4.818], [3.383, 5.302, 7.203], [10.101, 3.844, 6.11], [7.073, 9.863, 6.253], [5.549, 3.082, 0.373], [10.062, 0.209, 0.981], [5.125, 3.786, 7.929], [8.368, 7.422, 0.719], [10.163, 4.272, 8.485], [6.225, 8.498, 0.802], [6.291, 6.286, 7.209], [7.022, 3.353, 9.359], [9.652, 1.44, 2.958]], "P": [[1.932, 4.098, 3.246], [1.718, 3.363, 9.499], [3.092, 7.122, 10.576], [2.605, 10.521, 4.342]], "Si": [[8.394, 6.132, 10.809], [8.517, 2.519, 3.309], [10.745, 3.017, 7.385], [4.672, 4.133, 4.286], [9.525, 10.298, 10.885], [4.947, 9.426, 0.455], [7.172, 7.317, 8.117], [5.794, 2.681, 1.896], [10.378, 4.326, 4.615], [4.16, 4.994, 8.682], [7.969, 8.556, 5.799], [6.299, 4.192, 10.545], [6.917, 3.077, 5.666], [5.931, 9.884, 7.415], [1.893, 0.445, 9.711], [1.018, 6.542, 4.362], [6.464, 6.006, 5.603], [1.006, 8.986, 0.018]]}}, "run_times": ["melt and quench on the learned potential PET-MAD-S 1.6 (with VASP's single points, to correct its pressure), 6 runs (98 to 104 atoms): 3,946 to 10,470 s each on 4 vCPUs (AMD EPYC, Intel Xeon).", "r²SCAN+rVV10 relaxation in VASP, 6 runs (98 to 104 atoms): 273 to 914 s each on 16 vCPUs (AMD EPYC, Intel Xeon).", "r²SCAN response to a field in VASP, 4 runs (98 to 104 atoms): 724 to 1,487 s each on 16 vCPUs (AMD EPYC, Intel Xeon).", "r²SCAN+rVV10 force constants in VASP, 4 runs (98 to 104 atoms): 403 to 1,059 s each on 16 vCPUs (AMD EPYC, Intel Xeon).", "r²SCAN+rVV10 elastic constants in VASP, 6 runs (98 to 104 atoms): 632 to 1,538 s each on 16 vCPUs (AMD EPYC).", "HSE06 levels in VASP, 4 runs (98 to 104 atoms): 99 to 152 s each on 16 vCPUs (AMD EPYC, Intel Xeon).", "r²SCAN optical spectrum in VASP, 4 runs (98 to 104 atoms): 351 to 702 s each on 16 vCPUs (AMD EPYC, Intel Xeon).", "r²SCAN response to a field in VASP (again, by damped steps, as the Born charges had missed their sum rule), 2 runs (98 atoms): 2,031 to 2,431 s each on 16 vCPUs (AMD EPYC)."]}